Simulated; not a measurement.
{"formula": "Rh2Si", "space_group": "Pnma", "property": "relaxed structure and ground state", "method": {"name": "LDA", "program": "dft", "in_general": "The crystal is relaxed with density functional theory in a plane-wave PAW code, using LDA, the local density approximation, with spin. DFT starts from a learned potential's guess (PET-MAD or PET-OMat) where that lies near the starting structure, and from the starting structure too where the guess goes far. A few collinear magnetic orders are tried wherever a moment survives, and the relaxation keeps the starting symmetry unless such an order lowers it. All this is at 0 K, for perfectly ordered crystals, without zero-point energy, spin–orbit coupling, a Hubbard U or long-range dispersion forces.", "caveats": ["Its PAW files were made for PBE, and in tests two programs' LDA formation energies typically differed by 0.01 eV per atom, and by 0.02 in oxides."]}, "structure": {"cell": {"a": 5.322, "b": 3.897, "c": 7.349}, "sites": [["Rh", "4c", 0.0261, 0.25, 0.2007], ["Rh", "4c", 0.1618, 0.25, 0.5699], ["Si", "4c", 0.2169, 0.25, 0.8955]], "relaxed_in": "LDA", "starting_structure": "a calculated one from the Materials Project", "before_relaxation": {"space_group": "Pnma", "cell": {"a": 5.457, "b": 3.926, "c": 7.376}, "sites": [["Rh", "4c", 0.027, 0.25, 0.1964], ["Rh", "4c", 0.159, 0.25, 0.5699], ["Si", "4c", 0.2232, 0.25, 0.8937]]}}, "values": {"volume_Å3_per_atom": 12.7, "density_g_per_cm3": 10.19, "formation_energy_eV_per_atom": -0.772, "band_gap_eV": 0.0, "magnetic_order": "none"}, "notes_on_the_results": {"notes": ["Relaxed Rh₂Si: space group Pnma, 12 atoms in the primitive cell, 12.70 Å³ per atom, 10.19 g/cm³", "Neighbours: Rh1 has 5 Si (2 at 2.44, 1 at 2.46 and 2 at 2.78 Å) and 8 Rh at 2.73 to 2.81 Å. Rh2 has 5 Si (4 at 2.38 to 2.42 and 1 at 2.97 Å) and 8 Rh at 2.73 to 2.81 Å. Si has 10 Rh (7 at 2.38 to 2.46 and 3 at 2.78 to 2.97 Å). The shortest Si–Si distance is 3.39 Å.", "Formation energy: −0.772 eV per atom, from fcc Rh (space group Fm-3m) and Si (space group Fd-3m).", "Magnetism: no moments. No lower state came from starting with parallel or opposed spins.", "Band gap (LDA): none, so it is a metal. The density of states at the Fermi level, averaged over about 0.1 eV, is 0.76 per eV per atom."]}, "run_times": {"this_calculation": ["LDA single point, 11 runs (12 atoms): from 4 s (210 k-points, light settings) to 16 s (210 k-points, spin-polarised, light settings) on 4 vCPUs (AMD EPYC), summing to 1.9 min.", "LDA relaxation (12 atoms, 240 k-points, 7 steps): 11 s on 16 vCPUs (AMD EPYC).", "LDA single point with band energies (12 atoms, 280 k-points, bands at 250 k-points): 6 s on 16 vCPUs (AMD EPYC).", "Together these used 12 vCPU-minutes."]}}